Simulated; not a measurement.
{"material": "amorphous SiO₂/largely crystalline HfO₂ with an oxide layer of Sm", "family": "dipole layers between amorphous silica and largely crystalline hafnia", "design": {"dopant": "Sm", "codopant": null, "share": 50}, "added_cations_1e14_per_cm2": {"Sm": 7.26}, "method": "Learned potentials made this structure. NEP89 quenched the two films, and PET-MAD relaxed them, and then, with every mass set to 25 u, melted the middle of the stack at 5000 K, held it at 3200 K for 4.5 ps, cooled it to 1400 K in 9 ps and then to 100 K, and relaxed it. r²SCAN in our DFT code at 500 eV (PAW, Γ point, dipole correction) then relaxed it for up to 12 steps, towards 0.12 eV/Å. Atoms tagged 0 stayed where the potentials put them, and those tagged 2 moved as one body. The undoped stacks' and crystalline oxides' values were calculated beforehand in our DFT code, with the same PAW files. A threshold shift is the vacuum step of a blank, which is the same stack with a layer of HfO₂, less this stack's. The learned potential is poor for open 4f shells, so it melted Y in place of Sm, and only the DFT relaxation tells the two apart. There Sm is trivalent, with its 4f electrons held in the core, so their levels are left out of the gap.", "check_against_measurements": "This method missed its check: for six elements, differences between mean shifts were 0.32 V off, where 0.25 was allowed and predicting no change gives 0.44. That supports a large change's direction, and not its size. The other quantities are unchecked. No measured shift was compared for Sm.", "limits": "There is no silicon channel, gate metal or fixed charge, and the layer was put at the interface by hand. The potentials have no explicit long-range electrostatics. PET-MAD's energies favour large dipoles more than r²SCAN's do, so it probably exaggerates differences between layers. The slab's free faces can set its gap. The melt's height is fixed by an assumed volume for each oxide, which the added thickness mostly repeats.", "note": "This is one small glass. Its step scatters from glass to glass by 0.6 to 1.2 V, depending on the layer, so only the mean of many is a prediction. A state's shares are as our DFT code divides it among the atoms, and another division would give other shares.", "caution": "Some of these results are doubtful; see the notes after them.", "zero_of_the_shifts": "The blank only adds HfO₂ to HfO₂, which should shift nothing, yet its vacuum step lies 0.26 ± 0.05 V from that of the stack with no layer, for an unknown cause. So the zero of these shifts is unsure by about that much, and those from the blank were mostly more negative than the measured ones.", "threshold_shift_of_all_cells_V": {"mean": -0.612, "standard_error": 0.08, "cells": 127, "mean_from_the_stack_with_no_layer": -0.344}, "r2SCAN": {"vacuum_step_hafnia_less_silica_eV": -0.977, "slab_gap_eV": 4.01, "highest_filled_state_shares": {"O": 0.94, "Si": 0.0, "Hf": 0.05, "Sm": 0.01}, "lowest_empty_state_shares": {"O": 0.39, "Si": 0.0, "Hf": 0.61, "Sm": 0.0}, "threshold_shift_V": -0.919, "largest_force_left_eV_per_angstrom": 0.11, "dopants": {"Sm": {"effective_coordination_number": 5.43, "oxygen_bond_angstrom": 2.334, "share_of_its_oxygens_on_Si": 0.61, "share_of_its_oxygens_on_Hf": 0.48}}, "Si_O_Si_bridges": 40, "oxygens_on_one_Si": 16, "O_O_bonds": 0}, "structure_from_the_learned_potentials": {"cell_angstrom": [10.5, 10.5, 29.0], "elements": "O O O O Si Si O Si Si Si Si O O Si O O O O Si O O O Si O O O Si Si O Si Si Si Si O O O O Si O O O Si O Si O O O O Si O O O O O O Si Si O Si O O O O O Si O O O O Si O O Hf O O O O O O O O O O O O O O Hf O Hf O Hf O O Hf O O O O O Hf Hf O Hf O O O O O Hf O Hf Hf Hf O Hf O Hf O Hf O O O O O O Hf Hf Hf O Hf O O O Hf Hf Hf O O O O Hf Hf O O Sm O O Sm O O O Sm Sm O Sm Sm O O O O Sm Sm O", "tags": "11100110101111110100100100100100010101110111101110000011010011101010010111211112112221122211221212112121222222211222121212121112221211212112111211111111111111111111", "positions_angstrom": [[1.118, 4.637, 11.297], [7.451, 7.039, 13.07], [3.03, 4.397, 13.346], [1.158, 9.436, 7.262], [10.282, 9.322, 8.068], [8.145, 6.387, 11.806], [5.79, 4.6, 17.853], [3.871, 9.848, 6.576], [2.464, 2.866, 13.384], [7.702, 5.45, 6.527], [3.768, 0.183, 9.468], [4.511, 6.948, 10.991], [0.879, 3.184, 13.714], [10.408, 9.253, 13.805], [2.278, 7.101, 12.509], [2.604, 2.192, 11.948], [6.388, 6.367, 6.328], [0.344, 9.209, 12.241], [8.786, 3.986, 8.921], [4.925, 8.612, 6.406], [10.24, 4.585, 9.144], [4.45, 1.598, 8.898], [5.206, 7.167, 7.089], [1.627, 2.721, 9.542], [5.641, 7.363, 8.654], [8.546, 9.056, 5.488], [3.828, 7.356, 12.422], [4.771, 2.083, 7.384], [7.656, 3.997, 5.793], [1.218, 4.296, 9.741], [1.164, 9.407, 5.65], [3.706, 4.853, 7.984], [9.131, 0.048, 5.891], [4.886, 4.936, 9.214], [3.899, 6.18, 7.049], [7.65, 1.54, 12.408], [9.299, 10.493, 7.521], [4.644, 4.771, 13.513], [8.582, 9.947, 11.091], [9.082, 5.15, 12.352], [9.624, 7.906, 7.607], [1.587, 1.674, 10.779], [3.137, 1.997, 14.55], [7.913, 10.426, 12.469], [4.925, 10.178, 10.497], [0.422, 7.996, 5.242], [2.377, 0.359, 10.232], [6.987, 6.053, 10.647], [5.556, 6.322, 9.92], [3.931, 3.467, 7.152], [6.352, 2.299, 7.252], [4.395, 0.877, 6.341], [0.125, 0.099, 5.184], [2.744, 9.601, 5.391], [4.069, 8.957, 12.712], [9.829, 8.907, 11.005], [9.46, 7.758, 5.972], [10.239, 7.726, 14.345], [7.792, 2.586, 6.598], [8.871, 6.288, 5.752], [8.055, 3.365, 10.261], [6.525, 9.629, 12.623], [9.265, 7.395, 11.093], [8.246, 1.367, 5.609], [5.051, 10.094, 12.145], [8.867, 2.793, 7.81], [5.488, 4.026, 12.358], [2.251, 5.004, 8.683], [7.91, 5.144, 8.133], [0.118, 3.26, 15.233], [3.472, 9.816, 8.164], [0.075, 9.255, 9.631], [1.798, 2.987, 18.353], [6.255, 7.008, 16.327], [1.347, 9.692, 23.813], [4.603, 6.408, 13.559], [8.33, 4.28, 18.101], [6.84, 2.078, 16.288], [7.372, 8.068, 18.553], [6.59, 6.194, 23.815], [2.982, 9.592, 20.08], [0.549, 4.768, 18.342], [1.662, 7.942, 21.996], [9.405, 9.697, 23.763], [9.401, 6.201, 23.77], [0.251, 7.687, 18.438], [8.241, 1.136, 18.153], [5.442, 0.944, 23.384], [4.192, 4.451, 21.803], [8.034, 6.197, 22.294], [8.885, 6.534, 16.764], [4.606, 7.704, 19.758], [4.192, 0.944, 21.798], [6.918, 4.446, 22.0], [7.251, 6.127, 17.988], [6.917, 0.945, 22.0], [5.822, 6.135, 19.799], [4.148, 6.204, 23.761], [8.628, 6.149, 20.002], [0.271, 2.548, 19.622], [5.446, 4.446, 23.387], [4.144, 0.879, 19.632], [6.916, 7.946, 22.002], [4.478, 4.47, 19.598], [1.665, 0.944, 21.996], [9.444, 0.945, 21.809], [9.404, 2.695, 23.764], [6.591, 9.696, 23.816], [1.662, 4.448, 21.99], [2.78, 9.693, 22.28], [4.149, 9.696, 23.753], [9.519, 0.832, 19.663], [1.439, 9.371, 18.614], [0.199, 0.944, 23.39], [9.443, 4.448, 21.811], [5.442, 7.945, 23.388], [2.206, 9.016, 16.897], [0.2, 4.444, 23.391], [5.43, 2.474, 19.375], [0.197, 7.942, 23.394], [4.395, 7.66, 17.815], [1.346, 6.19, 23.814], [8.13, 9.832, 20.251], [1.347, 2.697, 23.807], [5.335, 9.917, 18.942], [3.004, 2.8, 20.134], [7.01, 2.745, 18.125], [2.782, 6.195, 22.282], [8.032, 9.696, 22.292], [4.149, 2.696, 23.752], [9.543, 4.247, 19.699], [6.591, 2.695, 23.811], [2.778, 1.125, 18.131], [3.249, 4.338, 18.005], [8.034, 2.695, 22.29], [9.125, 8.158, 19.69], [2.781, 2.697, 22.278], [4.728, 10.435, 15.976], [7.507, 9.499, 16.084], [9.444, 7.942, 21.81], [0.08, 9.636, 20.132], [0.43, 6.2, 16.923], [5.811, 9.103, 17.117], [4.191, 7.944, 21.8], [5.001, 1.137, 12.618], [5.348, 1.799, 14.827], [5.045, 4.198, 14.963], [0.115, 1.527, 11.344], [6.055, 2.545, 11.042], [1.02, 2.582, 16.412], [8.234, 2.716, 20.17], [8.83, 9.922, 13.743], [9.391, 2.978, 12.266], [4.198, 5.795, 16.442], [0.12, 0.235, 17.835], [8.988, 0.619, 16.171], [2.393, 0.354, 15.974], [0.574, 10.305, 14.804], [9.308, 2.422, 14.834], [2.137, 6.192, 15.985], [3.259, 6.225, 20.12], [7.996, 7.602, 15.029], [0.835, 5.788, 13.209], [10.44, 4.854, 15.334]]}, "structure_after_r2SCAN": {"cell_angstrom": [10.5, 10.5, 29.0], "elements": "O O O O Si Si O Si Si Si Si O O Si O O O O Si O O O Si O O O Si Si O Si Si Si Si O O O O Si O O O Si O Si O O O O Si O O O O O O Si Si O Si O O O O O Si O O O O Si O O Hf O O O O O O O O O O O O O O Hf O Hf O Hf O O Hf O O O O O Hf Hf O Hf O O O O O Hf O Hf Hf Hf O Hf O Hf O Hf O O O O O O Hf Hf Hf O Hf O O O Hf Hf Hf O O O O Hf Hf O O Sm O O Sm O O O Sm Sm O Sm Sm O O O O Sm Sm O", "tags": "11100110101111110100100100100100010101110111101110000011010011101010010111211112112221122211221212112121222222211222121212121112221211212112111211111111111111111111", "positions_angstrom": [[1.022, 4.65, 11.273], [7.359, 7.32, 12.802], [3.0, 4.659, 13.153], [1.158, 9.436, 7.262], [10.282, 9.322, 8.068], [8.076, 6.498, 11.664], [5.476, 5.003, 17.78], [3.871, 9.848, 6.576], [2.336, 3.185, 13.316], [7.702, 5.45, 6.527], [3.778, 0.176, 9.468], [4.493, 7.018, 10.947], [0.797, 3.615, 13.74], [10.252, 9.464, 13.811], [2.215, 7.284, 12.282], [2.439, 2.346, 11.973], [6.388, 6.367, 6.328], [0.11, 9.081, 12.268], [8.786, 3.986, 8.921], [4.925, 8.612, 6.406], [10.237, 4.598, 9.083], [4.45, 1.598, 8.898], [5.206, 7.167, 7.089], [1.575, 2.72, 9.532], [5.641, 7.363, 8.654], [8.546, 9.056, 5.488], [3.759, 7.519, 12.315], [4.771, 2.083, 7.384], [7.656, 3.997, 5.793], [1.193, 4.307, 9.728], [1.164, 9.407, 5.65], [3.706, 4.853, 7.984], [9.131, 0.048, 5.891], [4.864, 4.92, 9.236], [3.899, 6.18, 7.049], [7.528, 1.668, 12.321], [9.299, 10.493, 7.521], [4.582, 4.999, 13.48], [8.426, 9.982, 11.062], [9.017, 5.352, 12.313], [9.624, 7.906, 7.607], [1.538, 1.688, 10.788], [3.027, 2.374, 14.503], [7.791, 10.575, 12.412], [4.956, 10.089, 10.413], [0.422, 7.996, 5.242], [2.438, 0.413, 10.298], [6.915, 5.962, 10.6], [5.514, 6.34, 9.906], [3.931, 3.467, 7.152], [6.352, 2.299, 7.252], [4.395, 0.877, 6.341], [0.125, 0.099, 5.184], [2.744, 9.601, 5.391], [3.98, 9.105, 12.645], [9.679, 8.95, 10.939], [9.46, 7.758, 5.972], [10.066, 8.049, 14.608], [7.792, 2.586, 6.598], [8.871, 6.288, 5.752], [8.045, 3.409, 10.233], [6.394, 9.83, 12.724], [9.124, 7.446, 10.801], [8.246, 1.367, 5.609], [4.97, 10.217, 12.055], [8.867, 2.793, 7.81], [5.487, 4.168, 12.44], [2.251, 5.004, 8.683], [7.91, 5.144, 8.133], [-0.148, 3.635, 15.15], [3.472, 9.816, 8.164], [0.033, 9.351, 9.639], [1.449, 3.457, 18.237], [5.926, 7.42, 16.243], [0.966, 10.147, 23.674], [4.521, 6.642, 13.516], [8.016, 4.694, 17.96], [6.711, 2.516, 16.189], [7.014, 8.502, 18.418], [6.209, 6.649, 23.676], [2.614, 10.023, 19.956], [0.213, 5.256, 18.163], [1.281, 8.397, 21.857], [9.024, 10.152, 23.624], [9.02, 6.656, 23.631], [-0.154, 8.08, 18.34], [7.886, 1.508, 18.103], [5.061, 1.399, 23.245], [3.811, 4.906, 21.664], [7.653, 6.652, 22.154], [8.535, 6.941, 16.674], [4.224, 8.149, 19.634], [3.811, 1.399, 21.659], [6.537, 4.901, 21.861], [6.913, 6.522, 17.899], [6.536, 1.4, 21.86], [5.449, 6.586, 19.683], [3.767, 6.659, 23.622], [8.237, 6.584, 19.856], [-0.084, 3.01, 19.482], [5.065, 4.901, 23.248], [3.795, 1.314, 19.507], [6.535, 8.401, 21.863], [4.126, 4.911, 19.471], [1.284, 1.399, 21.856], [9.063, 1.401, 21.67], [9.023, 3.15, 23.625], [6.21, 10.151, 23.676], [1.282, 4.903, 21.851], [2.399, 10.148, 22.14], [3.768, 10.152, 23.614], [9.202, 1.264, 19.561], [1.06, 9.724, 18.531], [-0.182, 1.399, 23.251], [9.062, 4.903, 21.671], [5.061, 8.4, 23.249], [1.76, 9.255, 16.799], [-0.181, 4.9, 23.252], [5.073, 2.889, 19.239], [-0.184, 8.398, 23.255], [4.041, 8.088, 17.689], [0.965, 6.646, 23.675], [7.776, 10.274, 20.12], [0.966, 3.153, 23.668], [4.971, 10.332, 18.849], [2.642, 3.272, 20.002], [6.71, 3.163, 18.055], [2.402, 6.65, 22.143], [7.651, 10.151, 22.153], [3.768, 3.151, 23.613], [9.224, 4.719, 19.542], [6.21, 3.15, 23.672], [2.451, 1.576, 18.035], [2.909, 4.796, 17.869], [7.653, 3.15, 22.151], [8.75, 8.591, 19.57], [2.4, 3.152, 22.138], [4.488, 10.792, 15.889], [7.168, 9.926, 15.937], [9.064, 8.398, 21.67], [-0.27, 10.046, 20.047], [0.068, 6.712, 16.673], [5.541, 9.472, 17.06], [3.81, 8.399, 21.661], [4.833, 1.287, 12.358], [5.281, 2.082, 14.629], [4.89, 4.491, 14.961], [0.074, 1.455, 11.335], [5.926, 2.771, 10.884], [0.68, 2.929, 16.347], [7.882, 3.189, 20.027], [8.693, 10.114, 13.705], [9.378, 3.115, 12.194], [3.856, 6.203, 16.252], [-0.191, 0.632, 17.766], [8.714, 1.024, 16.082], [2.194, 0.702, 15.901], [0.485, 10.651, 14.554], [9.138, 2.737, 14.591], [1.736, 6.446, 15.558], [2.875, 6.675, 19.979], [7.636, 7.973, 14.852], [0.724, 6.099, 13.232], [10.005, 5.18, 15.312]]}, "notes_on_the_results": {"known_limit": "Where our DFT code holds a lanthanide's 4f shell in the core, it uses pslibrary's PAW files with an added f projector. That projector was set by agreement with VASP, so a repeat in VASP isn't wholly independent. "}, "run_times": ["melt and quench of 2 cells with the learned potential PET-MAD, 64 runs (164 atoms): 2,172 to 5,386 s each on 4 vCPUs (AMD EPYC, Intel Xeon).", "r²SCAN relaxation in our DFT code, 128 runs (164 atoms): 154 to 1,190 s each on 16 vCPUs (AMD EPYC, Intel Xeon).", "HSE06 single point in our DFT code, 4 runs (164 atoms): 457 to 624 s each on 16 vCPUs (AMD EPYC)."]}